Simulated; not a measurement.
{"formula": "Fr2PaBr6", "space_group": "Fm-3m", "property": "effective masses", "method": {"name": "r²SCAN+rVV10 without spin–orbit coupling or phonons, as the bare bands' conductivity masses, averaged over each edge's carriers at 300 K", "program": "The DFT code and BoltzTraP2 26.3.1"}, "notes": ["The distance to the next band is the least at one k-point, among the states within 0.1 eV of the edge.", "A density-of-states mass is that of one band with both spins which would hold as many carriers.", "The moments are held in their order, which a real crystal may have lost at 300 K. Another order, even of nearly the same energy, can halve or double a heavy mass.", "Values are capped at 50 mₑ. A heavier mass is only rough, and the interpolation's noise can make it far too light.", "In reality an actinide's 5f bands are much changed by spin–orbit coupling and by correlation, which are left out, so the figures for any edge that is made of them are only a rough guide.", "The remaining notes are on the crystal's structure and ground state.", "Nearly all the compounds of Fr from which the hull is built are copies of like elements' compounds, so a missing competing phase is likelier than usual.", "Few compounds of Pa have been made, so a missing competing phase is likelier than usual.", "A partly filled 5f shell has several states in r²SCAN, and a calculation can end in one that is up to 0.1 eV per atom above the lowest, with another gap and another ranking of the magnetic orders.", "r²SCAN puts the filled 5f levels of protactinium too high and the empty ones too low, so the real gap may be much wider than r²SCAN's, as it was by 1.5 to 2 eV in our tests of three dioxides.", "With spin–orbit coupling a gap in r²SCAN+rVV10 is usually too narrow, so it needn't be nearer the real one than the gap without.", "r²SCAN+rVV10 can choose the wrong magnetic order, or give one to a crystal that really has none."], "caution": "Some of these results are doubtful; see the notes after them.", "values": {"electron_mass_mₑ": 8.2, "electron_density_of_states_mass_mₑ": 7.6, "effective_density_of_conduction_states_at_300_K_per_cm3": 5.3e+20, "conduction_bottom_at": "L", "distance_to_the_next_conduction_band_of_its_spin_eV": 0.0, "distance_to_the_conduction_bottom_of_the_other_spin_eV": 0.49, "hole_mass_mₑ": "over 50", "hole_density_of_states_mass_mₑ": 22, "effective_density_of_valence_states_at_300_K_per_cm3": 2.5e+21, "valence_top_at": "W", "distance_to_the_next_valence_band_of_its_spin_eV": 2.38, "distance_to_the_valence_top_of_the_other_spin_eV": 2.41}, "structure": {"cell": {"a": 11.131}, "sites": [["Fr", "8c", 0.25, 0.25, 0.25], ["Pa", "4a", 0, 0, 0], ["Br", "24e", 0.2513, 0, 0]], "relaxed_in": "r²SCAN+rVV10", "starting_structure": "a guess, made by putting other elements into another crystal's structure, with its cell estimated from like compounds, by learned potentials and a fit to DFT's volumes"}, "ground_state": {"method": "r²SCAN+rVV10", "program": "dft", "energy_above_hull_meV_per_atom": 0, "magnetic_order": "ferromagnetic", "kind_of_order_is_decided_in_this_method": false}, "notes_on_the_results": {"notes": ["The valence band comes within 0.02 eV of its top at L too.", "Holes, whose edge lies at W: 1200 mₑ in all directions. Their band comes within 0.02 eV of that edge at L, where the gap counts as direct. Their density-of-states mass, that of one band with both spins which would hold as many carriers as all their valleys do, is 21.7 mₑ. At the edge's own wavevector, the next band of its spin lies 2.63 eV lower. Among the states within 0.1 eV of the edge, that vertical distance falls to about 2.38 eV. The other spin's edge lies about 2.41 eV lower.", "The gap of these bands, 1.22 eV, is well under HSE06's, 3.31, so their edges may be other states than the real ones, or have other shapes.", "The remaining notes are on the crystal's structure and ground state.", "The ground state's moments on protactinium are the spins alone, without the orbital moments that spin–orbit coupling brings. The real moments on protactinium, and their order, may be quite different, or they may vanish.", "The magnetic order is undecided, since the lowest states are too close to rank with confidence. The spins lie 7.9 Å or more apart and hardly couple, so they would be paramagnetic at all but the lowest temperatures.", "The gap depends on the order: in r²SCAN+rVV10 and on the same k-points, another state, with opposed spins and no net moment, has a gap that is 0.05 eV wider."], "on_the_method": {"known_error": "We have no test on magnets or on bands as narrow as its electrons' and holes', whose masses depend strongly on the functional, and whose real carriers often hop as small polarons."}}, "run_times": {"this_property": ["r²SCAN+rVV10 single point with band energies, 4 runs (9 atoms, 128 k-points, spin-polarised): from 19 s (bands at 16 k-points) to 69 s (bands at 320 k-points) on 16 vCPUs (Intel Xeon), summing to 2.6 min.", "r²SCAN+rVV10 single point with band energies (9 atoms, 128 k-points, bands at 6 k-points, spin-polarised): 50 s on 4 vCPUs (Intel Xeon).", "BoltzTraP2, band interpolation and Boltzmann transport (9 atoms, 9 bands, 65 irreducible k-points): 4 s on 4 vCPUs (AMD EPYC).", "Together these used 46 vCPU-minutes."]}}